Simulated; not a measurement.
{"formula": "HfAg2Zn3", "space_group": "P6/mmm", "property": "relaxed structure and formation energy", "method": {"name": "r²SCAN", "program": "dft", "known_error": "On alloys and other crystals with few anions or none in our tests, it missed measured formation enthalpies by 0.05 eV per atom and volumes by 1.5% on average. Its competing phases and elements may have used any of our builds. Put on one zero, their energies agreed within 0.13 meV per atom in nine of ten, but about one magnetic run in fifty ended in another state."}, "notes": ["A learned potential took the relaxation's first steps, and DFT finished it. No distortion of lower symmetry was looked for, except any that an order of spins or orbitals brings, so the crystal may be unstable against one.", "The values with spin–orbit coupling rest on a further run, with no atom moved. All the others leave it out.", "The hull is built from a list of measured and predicted phases of these elements, in the same method. Most of those were relaxed by a learned potential and then loosely by DFT, which in a few left the potential's cell as it was.", "In our tests the cohesive energies of 22 transition metals missed by 0.4 eV per atom on average, and a compound carries its elements' errors in proportion.", "The states at the Fermi level are averaged over about 0.1 eV.", "The formation energy is relative to hcp Hf, fcc Ag and hcp Zn.", "Our list of phases has no other structure of this formula, so none was compared."], "structure": {"cell": {"a": 5.108, "c": 4.395}, "sites": [["Hf", "1a", 0, 0, 0], ["Ag", "2c", "1/3", "2/3", 0], ["Zn", "3g", 0.5, 0, 0.5]], "relaxed_in": "r²SCAN", "before_relaxation": {"source": "a guess, made by putting other elements into a known structure and scaling its cell", "space_group": "P6/mmm", "cell": {"a": 5.24, "c": 4.303}, "sites": [["Hf", "1a", 0, 0, 0], ["Ag", "2c", "1/3", "2/3", 0], ["Zn", "3g", 0.5, 0, 0.5]]}}, "values": {"formation_energy_eV_per_atom": -0.013, "energy_above_hull_meV_per_atom": 150, "cohesive_energy_eV_per_atom": 2.77, "band_gap_eV": 0.0, "states_at_fermi_level_per_eV_per_atom": 0.3, "unenhanced_sommerfeld_coefficient_mJ_per_K2_per_mol_of_atoms": 0.71, "density_g_per_cm3": 9.87, "volume_Å3_per_atom": 16.55, "magnetic_order": "none", "formation_energy_with_spin_orbit_eV_per_atom": -0.013, "band_gap_with_spin_orbit_eV": 0.0, "states_at_fermi_level_with_spin_orbit_per_eV_per_atom": 0.31, "dimensions_of_bonding": 3, "is_polar": false, "nearest_neighbours_Å": {"Zn–Zn": 2.55, "Ag–Zn": 2.65, "Hf–Ag": 2.95}, "neighbours": {"Hf": "6 Ag at 2.95 Å and 12 Zn at 3.37 Å", "Ag": "6 Zn at 2.65 Å, 3 Hf at 2.95 Å and 3 Ag at 2.95 Å", "Zn": "4 Zn at 2.55 Å, 4 Ag at 2.65 Å and 4 Hf at 3.37 Å [distorted icosahedron]"}, "lowest_mixture_of_other_formulas": [{"formula": "Ag2Zn", "space_group": "P-62m", "share_of_atoms": 0.5, "formation_energy_eV_per_atom": -0.038, "structure_is_from": "Alexandria"}, {"formula": "HfZn2", "space_group": "Fd-3m", "share_of_atoms": 0.5, "formation_energy_eV_per_atom": -0.288, "structure_is_from": "the Materials Project"}], "energy_above_that_mixture_meV_per_atom": 150}, "notes_on_the_results": {"notes": ["No lower state came from starting with parallel or opposed spins."]}, "run_times": {"relaxation_and_ground_state": ["The learned potential PET-MAD, first guess at the structure, which DFT may not use (6 atoms): 12 s on 4 vCPUs (AMD EPYC).", "r²SCAN single point, 10 runs: from 6 s (6 atoms, 392 k-points, light settings) to 38 s (12 atoms, 192 k-points, spin-polarised, light settings) on 4 vCPUs (AMD EPYC), summing to 2.5 min.", "r²SCAN relaxation (6 atoms, 576 k-points, 4 steps): 11 s on 4 vCPUs (AMD EPYC).", "r²SCAN relaxation (6 atoms, 1,100 k-points, 4 steps): 7 s on 16 vCPUs (AMD EPYC).", "r²SCAN single point with band energies (6 atoms, 576 k-points, bands at 192 k-points): 13 s on 4 vCPUs (AMD EPYC).", "r²SCAN single point with density of states (6 atoms, 252 k-points, 2,016-point k-mesh for the density of states): 10 s on 4 vCPUs (AMD EPYC).", "r²SCAN+SOC single point with density of states (6 atoms, 252 k-points, 2,016-point k-mesh for the density of states): 11 s on 16 vCPUs (AMD EPYC).", "Together these used 18 vCPU-minutes."]}}